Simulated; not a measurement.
{"fragment": "Ru(Me-amd)(CO)2", "formula": "RuC6H9N2O2", "abbreviations": {"Me-amd": "N,N'-dimethylacetamidinate, C4H9N2"}, "face": "Ru(10-15)", "about": "Part of a network of reactions for the thermal atomic layer deposition of Ru on itself. The slab was cut from the crystal at rev-vdW-DF2's lattice (a = 2.711, c = 4.276 Å), and is 7.2 Å thick, with its lowest 50% of atoms held. It has narrow (0001) terraces, between steps of both close-packed sorts. In rev-vdW-DF2's tests of this slab with Cl, CO and an adatom, a finer k-mesh than the energies' moved an energy of adsorption by up to 0.01 eV (0.6%), a wider cell (where the site was the same) by 0.01 eV (0.6%), and more held layers by 0.13 eV (7.0%), where the percentages are of those energies' mean size.", "method": "Plane-wave PAW DFT. rev-vdW-DF2 made the structures and vibrations, from starts that learned potentials proposed, and r²SCAN+rVV10, optB88-vdW and RPBE are single points on those structures. optB88-vdW is close kin to rev-vdW-DF2, so their agreement shows little, and RPBE has no dispersion, so it binds large fragments too weakly. A star marks what is adsorbed. Each fragment is alone in its cell on a clean face, where a film that grows is crowded and rough. Energies are electronic, with no zero-point energy unless they say so. The slab is Ru100, with its lowest 50 atoms held, in a cell of 1.69 nm² by 25 Å, with a dipole correction. Its k-mesh is 2×2 shifted for structures and 2×2 shifted for energies, which are extrapolated from a Gaussian smearing of 0.2 eV. Each energy had a search for lower electronic states. rev-vdW-DF2's also tested for a magnet, and the other methods have spin only where it found one. Free molecules and solids were relaxed in rev-vdW-DF2 too, in cells and meshes of their own, and each method has one cutoff for them and the slab. Atoms count as bonded within 1.22 times the sum of their covalent radii plus 0.1 Å, and hollows of different stacking aren't told apart. Wavenumbers are with the slab held still, so by the reduced mass the stretch of a bond to one of its atoms is too low, by up to about half where that atom is much the lighter.", "search": "The learned potential PET-MAD relaxed 112 starts, which were made by docking it at random sites. It then tried 96 changes to the lowest. Another learned potential relaxed 144 more starts. DFT relaxed 4 of the proposed structures.", "known_errors": ["Against 9 binding energies of H, O and small molecules on Ru, Rh and Ir, derived from measurements, the mean absolute error was 0.33 eV (29% of the mean size) in rev-vdW-DF2, 0.49 (43%) in r²SCAN+rVV10, 0.33 (29%) in optB88-vdW and 0.29 (25%) in RPBE. In rev-vdW-DF2, all of them were too strong. RPBE's error is mostly that of NH₃ and two alkanes, which it binds too weakly or not at all. In rev-vdW-DF2, 7 differences between them of over 0.2 eV (0.61 on average) were 25% off, and 100% had the right sign. So rev-vdW-DF2 missed our pass mark (0.2 eV and 25%, with differences under 50% off and 85% right in sign). Trends between faces are barely tested. No measured case had a halogen, a precursor or a large ligand, or was on Mo or a compound.", "In all 26 whole reactions that were checked against tabulated enthalpies (of metal halides, carbonyls and RuO₄), all four methods put the way from the gaseous precursor to the film too far uphill, by a mean 1.6 to 1.9 eV a molecule (47% to 57% of the mean size). Their spread doesn't show this error, and how it's shared among the steps is unknown.", "A random 75 early fragments were searched again, about three times as hard and from another seed. In rev-vdW-DF2 that found a state over 0.1 eV lower (3% of a mean formation energy) in 6 of them, by at most 0.8 eV. The larger ones among them had had about 50 to 65 starts on PET-MAD, where later ones have 112."], "first_starts_that_became_something_else_on_PET-MAD": {"Ru(Me-amd)(CO)* + CO*": 6, "Ru(CH3NC(CH3)N(CH3)CO)(CO)*": 1}, "formation_energy_eV": {"reaction": "Ru(solid) + 6 CH4(g) + 2 NH3(g) + 2 H2O(g) → Ru(Me-amd)(CO)2* + 12.5 H2(g)", "rev-vdW-DF2": 4.01, "r²SCAN+rVV10": 4.62, "optB88-vdW": 3.76, "RPBE": 7.26, "range": "3.50 eV, 71% of their mean size (0.86 eV without RPBE)", "signs": "agree"}, "in_rev-vdW-DF2": {"bonded": "Ru to 5 Ru; N to 1 Ru (×2); C to 1 Ru (×2)", "bonds_to_the_slab_Å": {"Ru1–Ru(s)": [2.55, 2.65, 2.65, 2.76, 2.93], "N6–Ru(s)": [2.09], "N12–Ru(s)": [2.1], "C17–Ru(s)": [2.03], "C19–Ru(s)": [2.04]}, "own_bonds_Å": {"C2–N6": 1.47, "N6–C7": 1.31, "C7–C8": 1.5, "Ru1–N12": 2.23, "C7–N12": 1.4, "N12–C13": 1.49, "Ru1–C17": 2.01, "C17–O18": 1.23, "Ru1–C19": 2.02, "C19–O20": 1.2}, "bader_charge_e": -0.95, "bader_charges_e": {"Ru1": 0.43, "C2": 0.31, "N6": -1.11, "C7": 0.96, "C8": 0.02, "N12": -1.04, "C13": 0.3, "C17": 0.5, "O18": -1.11, "C19": 0.64, "O20": -1.1}, "work_function_eV": {"clean": 4.87, "with_it": 4.37}, "d_band_centre_of_the_bonded_atoms_when_clean_eV": -1.43, "largest_move_of_a_slab_atom_Å": 0.09, "wavenumbers_cm-1": "56 65 83 87 98 109 118 131 155 163 185 193 195 207 236 251 258 298 325 327 366 370 382 393 396 452 538 559 630 805 946 986 1007 1057 1077 1081 1092 1122 1271 1349 1368 1389 1394 1402 1417 1424 1433 1443 1492 1498 1686 2849 2919 2922 2944 2986 2989 3000 3022 3060", "poses_and_their_eV_above_it_on_the_structures_mesh": [["Ru to 5 Ru; N to 1 Ru (×2); C to 1 Ru (×2)", 0.0], ["Ru to 5 Ru; N to 1 Ru (×2); C to 1 Ru", 0.07], ["Ru to 5 Ru; N to 1 Ru (×2); C to 1 Ru", 0.11]], "structure_Å": "Ru1 0.00 0.00 0.74; C2 -1.82 4.42 2.19; H3 -1.75 4.60 3.27; H4 -1.86 5.41 1.68; H5 -2.77 3.91 1.95; N6 -0.66 3.67 1.68; C7 -0.34 2.56 2.31; C8 -1.10 2.10 3.52; H9 -2.18 2.09 3.31; H10 -0.95 2.78 4.38; H11 -0.81 1.09 3.81; N12 0.72 1.78 1.86; C13 1.70 1.48 2.93; H14 1.28 0.86 3.73; H15 2.55 0.94 2.49; H16 2.08 2.42 3.37; C17 -1.91 -0.48 1.15; O18 -2.91 -0.47 1.87; C19 1.48 -1.30 1.16; O20 1.52 -2.11 2.05; Ru(s) -0.52 0.98 -1.56; Ru(s) 0.77 -1.46 -1.47; Ru(s) -1.81 -1.32 -0.69; Ru(s) 1.45 2.06 -0.09; Ru(s) 2.77 -0.39 -0.12; Ru(s) 0.19 4.39 -0.09"}, "run_times": ["a search for a fragment's poses with the learned potential PET-MAD (120 atoms): 1,824 s on 16 vCPUs (Intel Xeon).", "relaxations with a learned potential, and not DFT (120 atoms): 34 s on one shared H100.", "rev-vdW-DF2 relaxation of a slab, 5 runs (100 to 120 atoms): 60 to 913 s each on 16 vCPUs (AMD EPYC, Intel Xeon).", "rev-vdW-DF2 single point on a slab, with a search for lower electronic states, 4 runs (100 to 120 atoms): 44 to 895 s each on 16 vCPUs (AMD EPYC, Intel Xeon).", "r²SCAN+rVV10 single point on a slab, with a search for lower electronic states, 2 runs (100 to 120 atoms): 226 to 345 s each on 16 vCPUs (AMD EPYC).", "optB88-vdW single point on a slab, with a search for lower electronic states, 2 runs (100 to 120 atoms): 54 to 71 s each on 16 vCPUs (AMD EPYC).", "RPBE single point on a slab, with a search for lower electronic states, 2 runs (100 to 120 atoms): 59 to 140 s each on 16 vCPUs (Intel Xeon).", "rev-vdW-DF2 force constants of an adsorbate by finite differences in the DFT code, 4 runs (120 atoms): 1,554 to 3,836 s each on 16 vCPUs (Intel Xeon)."]}